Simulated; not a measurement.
{"formula": "Tl2CdU2Se6", "space_group": "C2/m", "property": "band gap", "method": {"name": "HSE06, without phonons or spin–orbit coupling", "program": "dft", "known_error": "We have no test on such magnets, and in our tests on four magnetic dioxides of actinides HSE06 missed the measured gap by 0.3 eV on average."}, "notes": ["Whether the gap is direct is judged in the zone of the magnetic cell, which is twice as large as the crystal's primitive cell and folds its bands.", "Spin–orbit coupling, which is left out, may narrow this gap.", "In our tests on 202 insulators with thallium, it took 0.15 eV off the gap in the median, and up to 1.0.", "HSE06 with spin–orbit coupling isn't set up here for magnets.", "The remaining notes are on the crystal's structure and ground state.", "A partly filled 5f shell has several states in r²SCAN, and a calculation can end in one that is up to 0.1 eV per atom above the lowest, with another gap and another ranking of the magnetic orders.", "The ground state's moments on uranium are the spins alone, without the orbital moments that spin–orbit coupling brings. The real moments on uranium, and their order, may be quite different, or they may vanish.", "r²SCAN puts the filled 5f levels of uranium too high and the empty ones too low, which can close a gap.", "The ground state's band edges weren't searched for again with spin–orbit coupling, so its gap with that may be too wide. The ground state's two gaps alone don't show whether spin–orbit coupling has inverted the bands.", "r²SCAN+rVV10 can give a metal moments that are too large, or that the real one lacks, and can choose the wrong order."], "caution": "Some of these results are doubtful; see the notes after them.", "structure": {"cell": {"a": 7.065, "b": 12.294, "c": 8.081, "beta": 106.45}, "sites": [["Tl", "4g", 0, 0.1635, 0], ["Cd", "2c", 0, 0, 0.5], ["U", "4h", 0, 0.3335, 0.5], ["Se", "4i", 0.2691, 0, 0.2978], ["Se", "8j", 0.2391, 0.1717, 0.7086]], "relaxed_in": "r²SCAN+rVV10", "starting_structure": "a calculated one from the Alexandria database"}, "values": {"band_gap_eV": 1.97, "gap_type": "indirect", "least_direct_gap_eV": 2.08, "band_gap_with_spin_orbit_eV": null}, "ground_state": {"method": "r²SCAN+rVV10", "program": "dft", "energy_above_hull_meV_per_atom": 41, "band_gap_eV": 0.0, "band_gap_with_spin_orbit_eV": 0.07, "magnetic_order": "antiferromagnetic", "kind_of_order_is_decided_in_this_method": false}, "notes_on_the_results": {"notes": ["HSE06's state is the lower of two that were found with the d or f orbitals filled differently, by 53 meV per atom.", "The structure was relaxed as a metal's, since r²SCAN+rVV10 leaves it no gap.", "The remaining notes are on the crystal's structure and ground state.", "The magnetic order is undecided, since the lowest states are too close to rank with confidence."]}, "run_times": {"this_property": ["HSE06 single point with band energies, 2 runs (22 atoms, 24 k-points, bands at 7 k-points, spin-polarised): 32 to 91 min each on 32 vCPUs (Intel Xeon).", "PBEsol+U single point, 2 runs (22 atoms, 4 k-points, spin-polarised): 24 s to 14 min each on 4 vCPUs (Intel Xeon).", "PBEsol+U search for the lowest filling of the orbitals (22 atoms, 4 k-points, spin-polarised, light settings): 21 min on 4 vCPUs (Intel Xeon).", "Together these used 68 vCPU-hours."]}}